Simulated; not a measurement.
{"formula": "ScMn6Al6", "space_group": "Imm2", "property": "magnetic ground state among collinear orders", "method": {"name": "r²SCAN", "program": "dft", "known_error": "On metals of V to Ni other than oxides and halides in our tests, it told rightly whether a magnet has a net moment or is an antiferromagnet in 82 of 96, made strong magnets' net moments 14% too large on average, and gave moments to 13 of 22 that have no magnetic order. Its competing phases and elements may have used any of our builds. Put on one zero, their energies agreed within 0.13 meV per atom in nine of ten, but about one magnetic run in fifty ended in another state."}, "notes": ["The moments are spins alone, and a site's is that within a sphere whose radius is about 0.4 of its atom's shortest bond.", "A label such as Mn1 counts that element's sites, in the structure's order.", "Plain r²SCAN's moments in the antiferromagnetic metals that we tested were about right where the measured ones are large, but 1 to 2 μB too high where those are about 2 μB or less. Plain r²SCAN also gives moments, small or large, to many metals that have no magnetic order.", "r²SCAN's large moments on Mn made several metals' volumes over 5% too large in our tests."], "caution": "Some of these results are doubtful; see the notes after them.", "values": {"magnetic_order": "antiferromagnetic", "kind_of_order_is_decided_in_this_method": true, "net_moment_μB_per_formula_unit": 0.0, "site_moments_μB": {"Sc": [0.15, -0.15], "Mn1": [2.99, -2.99], "Mn2": [3.03, -3.03], "Al3": [0.06, -0.06], "Al2": [0.04, -0.04]}, "list_of_orders": [{"order": "the ground state's order (spins opposed in all of the Mn2–Mn2 pairs at 2.56 Å, half of the Mn1–Mn2 pairs at 2.57 Å, none of the Mn1–Mn1 pairs at 3.86 Å and none of the Mn2–Mn2 pairs at 4.32 Å)", "energy_meV_per_magnetic_atom": -100}, {"order": "spins opposed in all of the Mn2–Mn2 pairs at 2.56 Å, half of the Mn1–Mn2 pairs at 2.57 Å, none of the Mn1–Mn1 pairs at 3.86 Å and all of the Mn2–Mn2 pairs at 4.32 Å", "energy_meV_per_magnetic_atom": -74}, {"order": "spins opposed in all of the Mn2–Mn2 pairs at 2.56 Å, half of the Mn1–Mn2 pairs at 2.57 Å, all of the Mn1–Mn1 pairs at 3.86 Å and none of the Mn2–Mn2 pairs at 4.32 Å", "energy_meV_per_magnetic_atom": -59}, {"order": "parallel spins", "energy_meV_per_magnetic_atom": 0}]}, "structure": {"cell": {"a": 8.653, "b": 8.92, "c": 5.079}, "sites": [["Sc", "2a", 0, 0, 0], ["Mn", "4c", 0.2384, 0, 0.4875], ["Mn", "8e", 0.2491, 0.2548, 0.7582], ["Al", "4c", 0.3388, 0, 0.9716], ["Al", "4d", 0, 0.1824, 0.5105], ["Al", "4d", 0, 0.3477, 0.0245]], "relaxed_in": "r²SCAN", "starting_structure": "a calculated one from the Alexandria database"}, "ground_state": {"method": "r²SCAN", "program": "dft", "energy_above_hull_meV_per_atom": 51}, "notes_on_the_results": {"notes": ["By their coarse meshes of k-points, the list's energies can be several meV off.", "The crystal's relaxation began in space group Immm with 13 atoms in the primitive cell, and didn't keep that symmetry.", "Spins are opposed in all of the Mn1–Mn2 pairs at 2.48 Å and in all of the Mn2–Mn2 pairs at 2.54 Å. The spins form (001) layers 1.2 to 1.4 Å apart, two up and two down.", "This is the lowest state found from 18 collinear starts. The list's distances and energies, per Mn, are from rougher runs with fewer k-points, on the structure relaxed from parallel spins. With the two compared states relaxed and with the full k-points, this state lies 167 meV per Mn below parallel spins. The list leaves out further states, from −47 up."]}}